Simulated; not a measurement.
{"formula": "Sc6RhTe2", "space_group": "P-62m", "property": "phonon-limited electrical resistivity", "method": {"name": "An attempt at harmonic phonons and their coupling to each spin's electrons by linear response in PBEsol, without spin–orbit coupling", "program": "dft", "known_error": "It leaves out magnons and disorder of the spins, and in our tests it gave 0.24 to 0.79 times the measured resistivities of seven magnets that are ordered at 300 K, and Fe's current a polarisation of 21%, against 77% measured in a film (arXiv:2412.20531)."}, "notes": ["It's in PBEsol since the DFT code's linear response in r²SCAN doesn't take magnets."], "caution": "The crystal's structure or ground state is in some doubt; see the notes after the results.", "structure": {"cell": {"a": 7.769, "c": 3.795}, "sites": [["Sc", "3f", 0.391, 0, 0], ["Sc", "3g", 0.7591, 0, 0.5], ["Rh", "1a", 0, 0, 0], ["Te", "2d", "1/3", "2/3", 0.5]], "relaxed_in": "r²SCAN", "starting_structure": "a measured one from the Crystallography Open Database"}, "values": {"resistivity_300K_microohm_cm": null}, "ground_state": {"method": "r²SCAN", "program": "dft", "energy_above_hull_meV_per_atom": 0, "magnetic_order": "ferromagnetic", "kind_of_order_is_decided_in_this_method": false}, "notes_on_the_results": {"notes": ["No value is given. PBEsol loses its moments, so the response would be of another state than the ground state's. Either state may be the real one.", "The remaining notes are on the crystal's structure and ground state.", "The magnetic order is undecided, since the lowest states are too close to rank with confidence. DFT often gives a metal weak moments that the real one lacks, so this one's may not be real."]}, "run_times": {"this_property": ["PBEsol single point, 3 runs (9 atoms): from 16 s (54 k-points, spin-polarised) to 45 s (637 k-points, spin-polarised) on 4 vCPUs (AMD EPYC), summing to 82 s.", "PBEsol relaxation (9 atoms, 250 k-points, 6 steps): 25 s on 4 vCPUs (AMD EPYC).", "Together these used 7.1 vCPU-minutes."]}}